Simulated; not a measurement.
{"formula": "Hf4C2Bi", "space_group": "R-3m", "property": "Bader charges", "method": {"name": "r²SCAN, with Bader's analysis of the density", "program": "our DFT code", "known_error": "In our tests on over 100 crystals, our DFT code's and VASP's mean charges of an element differed by 0.01 e in the median, and by about 0.3 e at most, in perchlorates, where our DFT code's match a calculation with all the electrons."}, "notes": ["Sites are numbered by element in the order of the structure's list, and are given only where an element's atoms differ by 0.05 e or more.", "A Bader charge is not an oxidation state: in a salt it's usually smaller, and in an alloy it also counts how the atoms share the space.", "Our own script averages the atoms' charges, and gives any maximum of the density on a bond between two like atoms of a non-metal or metalloid to those atoms.", "Electrons between the atoms, as in an electride, count as an atom's unless the density has a maximum there.", "The values leave out spin–orbit coupling."], "structure": {"cell": {"a": 3.37, "c": 37.287}, "sites": [["Hf", "6c", 0, 0, 0.1309], ["Hf", "6c", 0, 0, 0.2674], ["C", "6c", 0, 0, 0.4292], ["Bi", "3a", 0, 0, 0]], "relaxed_in": "r²SCAN", "starting_structure": "a calculated one from the Alexandria database"}, "values": {"mean_charges_e": {"Hf": 1.37, "C": -2.29, "Bi": -0.89}, "charges_of_unlike_sites_e": {"Hf1": 1.06, "Hf2": 1.67}, "mean_basin_volumes_Å3": {"Hf": 16.0, "C": 14.6, "Bi": 29.1}}, "ground_state": {"method": "r²SCAN", "program": "our DFT code", "energy_above_hull_meV_per_atom": 62, "magnetic_order": "none"}, "run_times": {"this_property": ["Our DFT code, r²SCAN single point with Bader charges (7 atoms, 1,024 k-points): 29 s on 4 vCPUs (AMD EPYC)."]}}